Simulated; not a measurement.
{"formula": "MgZrTi3S8", "space_group": "R-3m", "property": "relaxed structure and formation energy", "method": {"name": "r²SCAN", "program": "dft", "known_error": "On compounds other than oxides and halides in our tests, it missed measured formation enthalpies by 0.06 eV per atom and volumes by 1.6% on average. Its competing phases and elements may have used any of our builds. Put on one zero, their energies agreed within 0.13 meV per atom in nine of ten, but about one magnetic run in fifty ended in another state."}, "notes": ["A learned potential took the relaxation's first steps, and DFT finished it. No distortion of lower symmetry was looked for, except any that an order of spins or orbitals brings, so the crystal may be unstable against one.", "The hull is built from a list of measured and predicted phases of these elements, in the same method. Most of those were relaxed by a learned potential and then loosely by DFT, which in a few left the potential's cell as it was.", "In our tests the cohesive energies of 22 transition metals missed by 0.4 eV per atom on average, and a compound carries its elements' errors in proportion.", "The states at the Fermi level are averaged over about 0.1 eV.", "A label such as S1 counts that element's sites, in the structure's order.", "Our list of phases has no other structure of this formula, so none was compared.", "Without a U, r²SCAN can turn an insulating sulfide or selenide with moments into a metal, as r²SCAN did GaV₄S₈ in our tests, though most such metals had no gap in HSE06 either."], "caution": "Some of these results are doubtful; see the notes after them.", "structure": {"cell": {"a": 6.997, "c": 18.652}, "sites": [["Mg", "3a", 0, 0, 0], ["Zr", "3b", 0, 0, 0.5], ["Ti", "9d", 0.5, 0, 0.5], ["S", "6c", 0, 0, 0.24], ["S", "18h", 0.1621, 0.8379, 0.0878]], "relaxed_in": "r²SCAN", "before_relaxation": {"source": "a calculated one, made by putting other elements into a structure from the Materials Project or the Crystallography Open Database and relaxing it with the learned potential PET-OMat", "space_group": "R-3m", "cell": {"a": 6.973, "c": 18.818}, "sites": [["Mg", "3a", 0, 0, 0], ["Zr", "3b", 0, 0, 0.5], ["Ti", "9d", 0.5, 0, 0.5], ["S", "6c", 0, 0, 0.2405], ["S", "18h", 0.162, 0.838, 0.0878]]}}, "values": {"formation_energy_eV_per_atom": -1.627, "energy_above_hull_meV_per_atom": 23, "cohesive_energy_eV_per_atom": 5.1, "band_gap_eV": 0.0, "states_at_fermi_level_per_eV_per_atom": 0.35, "unenhanced_sommerfeld_coefficient_mJ_per_K2_per_mol_of_atoms": 0.83, "density_g_per_cm3": 3.25, "volume_Å3_per_atom": 20.28, "magnetic_order": "antiferromagnetic", "kind_of_order_is_decided_in_this_method": true, "net_moment_μB_per_formula_unit": 0.0, "dimensions_of_bonding": 3, "is_polar": false, "nearest_neighbours_Å": {"Ti–S": 2.44, "Zr–S": 2.54, "Mg–S": 2.56}, "neighbours": {"Mg": "6 S at 2.56 Å [MgS₆ octahedron, angles 83 to 97°]", "Zr": "6 S at 2.54 Å [ZrS₆ octahedron]", "Ti": "6 S (2 at 2.44 and 4 at 2.48 Å) [TiS₆ octahedron, angles 87 to 93°]", "S1": "3 Ti at 2.44 Å", "S2": "2 Ti at 2.48 Å, 1 Zr at 2.54 Å and 1 Mg at 2.56 Å"}, "shortest_distances_of_other_pairs_Å": {"Zr–Ti": 3.5, "Ti–Ti": 3.5, "Mg–Ti": 3.71}, "lowest_mixture_of_other_formulas": [{"formula": "Ti2S3", "space_group": "Cc", "share_of_atoms": 0.321, "formation_energy_eV_per_atom": -1.641, "structure_is_by_analogy": true}, {"formula": "MgTi8S16", "space_group": "P-3m1", "share_of_atoms": 0.321, "formation_energy_eV_per_atom": -1.547, "structure_is_by_analogy": true}, {"formula": "ZrS2", "space_group": "P-3m1", "share_of_atoms": 0.231, "formation_energy_eV_per_atom": -1.793, "structure_is_from": "the Materials Project"}, {"formula": "MgS", "space_group": "Fm-3m", "share_of_atoms": 0.128, "formation_energy_eV_per_atom": -1.677, "structure_is_from": "the Materials Project"}], "energy_above_that_mixture_meV_per_atom": 23}, "notes_on_the_results": {"notes": ["Through its 6 S, Mg shares edges with 6 Ti, and corners with 6 Zr. Through its 6 S, Zr shares edges with 6 Ti, and corners with 6 Mg. Through its 6 S, Ti shares edges with 2 Mg, 2 Zr and 4 Ti.", "The formation energy is relative to hcp Mg, ω-Zr (lower in r²SCAN than its usual form), ω-Ti (lower in r²SCAN than its usual form) and orthorhombic S₈.", "DFT often gives a metal weak moments that the real one lacks, so this one's may not be real."]}, "run_times": {"relaxation_and_ground_state": ["The learned potential PET-MAD, first guess at the structure, which DFT may not use (13 atoms): 14 s on 4 vCPUs (AMD EPYC).", "r²SCAN single point, 4 runs (13 atoms): from 8 s (5×5×5 k-mesh, light settings) to 14 s (128 k-points, spin-polarised, light settings) on 4 vCPUs (AMD EPYC), summing to 49 s.", "r²SCAN single point, 9 runs (spin-polarised): from 9 s (13 atoms, 5×5×5 k-mesh, light settings) to 92 s (26 atoms, 256 k-points) on 16 vCPUs (AMD EPYC), summing to 3.5 min.", "r²SCAN relaxation, 2 runs (spin-polarised, 4 steps): 16 s (13 atoms, 162 k-points) and 1.9 min (26 atoms, 256 k-points) on 16 vCPUs (AMD EPYC).", "r²SCAN single point with band energies (26 atoms, 256 k-points, bands at 131 k-points, spin-polarised): 3.6 min on 16 vCPUs (AMD EPYC).", "Together these used 2.6 vCPU-hours."]}}